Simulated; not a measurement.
{"formula": "ZnReF6", "space_group": "R-3", "property": "band gap", "method": {"name": "HSE06, without phonons or spin–orbit coupling", "program": "dft", "known_error": "In our one test on a magnet of a 4d or 5d metal HSE06's gap was about 2 eV wider than the measured one, and in 44 magnetic insulators of 3d metals it missed by 0.7 eV on average."}, "notes": ["Whether the gap is direct is judged in the zone of the magnetic cell, which is twice as large as the crystal's primitive cell and folds its bands.", "Excitations within a partly filled d shell can absorb light far below this gap.", "Spin–orbit coupling, which is left out, may change this gap.", "The remaining notes are on the crystal's structure and ground state.", "The magnetic orders were compared without spin–orbit coupling, which is strong on Re, and can change which is lowest.", "r²SCAN can choose the wrong magnetic order, or give one to a crystal that really has none."], "values": {"band_gap_eV": 4.05, "gap_type": "indirect, but nearly direct", "least_direct_gap_eV": 4.07, "band_gap_with_spin_orbit_eV": null}, "structure": {"cell": {"a": 5.08, "c": 13.919}, "sites": [["Zn", "3a", 0, 0, 0], ["Re", "3b", 0, 0, 0.5], ["F", "18f", 0.0059, 0.3688, 0.2488]], "relaxed_in": "r²SCAN", "starting_structure": "a calculated one, made by putting other elements into a structure from the Materials Project or the Crystallography Open Database and relaxing it with the learned potential PET-OMat"}, "ground_state": {"method": "r²SCAN", "program": "dft", "energy_above_hull_meV_per_atom": 0, "band_gap_eV": 2.55, "band_gap_with_spin_orbit_eV": 2.25, "magnetic_order": "antiferromagnetic"}, "notes_on_the_results": {"notes": ["HSE06 with spin–orbit coupling isn't set up here for magnets. The change that the coupling makes in r²SCAN would leave a gap of 3.74 eV, but what it does to this partly filled shell there needn't hold in HSE06."]}, "run_times": {"this_property": ["HSE06 single point (16 atoms, 32 k-points, spin-polarised): 54 s on 16 vCPUs (Intel Xeon)."]}}